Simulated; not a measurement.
{"formula": "K2MnV4O12", "space_group": "P2_1/c", "property": "relaxed structure and formation energy", "method": {"name": "r²SCAN+U (U = 1.7 eV on Mn and 1 eV on V)", "program": "dft", "known_error": "On oxides and halides with a U in our tests, it missed measured formation enthalpies by 0.03 eV per atom and volumes by 1% on average. Its competing phases and elements may have used any of our builds. Put on one zero, their energies agreed within 0.13 meV per atom in nine of ten, but about one magnetic run in fifty ended in another state."}, "notes": ["The hull is built from a list of measured and predicted phases of these elements, in the same method. Most of those were relaxed by a learned potential and then loosely by DFT, which in a few left the potential's cell as it was.", "The energies of the metals with a U, and of O₂, F₂ and Cl₂, each have a shift that is fitted to measured formation enthalpies.", "A label such as V1 counts that element's sites, in the structure's order.", "The formation energy is relative to bcc K, Mn's fitted energy, V's fitted energy and O₂'s fitted energy.", "Our list of phases has no other structure of this formula, so none was compared.", "In our tests on oxides of divalent Mn or Ni, the gap in r²SCAN with a U was mostly too narrow, by up to 1.8 eV.", "r²SCAN+U can choose the wrong magnetic order, or give one to a crystal that really has none."], "caution": "Some of these results are doubtful; see the notes after them.", "structure": {"cell": {"a": 8.234, "b": 9.211, "c": 9.664, "beta": 123.28}, "sites": [["K", "4e", 0.2659, 0.2033, 0.4033], ["Mn", "2a", 0, 0, 0], ["V", "4e", 0.214, 0.7165, 0.8772], ["V", "4e", 0.4635, 0.5569, 0.2588], ["O", "4e", 0.0618, 0.622, 0.7088], ["O", "4e", 0.0792, 0.6783, 0.4132], ["O", "4e", 0.2964, 0.0757, 0.1361], ["O", "4e", 0.3621, 0.5929, 0.0419], ["O", "4e", 0.3702, 0.6793, 0.3429], ["O", "4e", 0.4077, 0.1095, 0.7705]], "relaxed_in": "r²SCAN+U (U = 1.7 eV on Mn and 1 eV on V)", "before_relaxation": {"source": "a measured one from the Crystallography Open Database", "space_group": "P2_1/c", "cell": {"a": 8.168, "b": 9.226, "c": 9.687, "beta": 122.88}, "sites": [["K", "4e", 0.2659, 0.1979, 0.4072], ["Mn", "2a", 0, 0, 0], ["V", "4e", 0.2124, 0.7124, 0.8792], ["V", "4e", 0.4593, 0.5581, 0.2605], ["O", "4e", 0.0616, 0.6168, 0.7124], ["O", "4e", 0.0749, 0.6832, 0.4136], ["O", "4e", 0.301, 0.0746, 0.1349], ["O", "4e", 0.3599, 0.5908, 0.0441], ["O", "4e", 0.3681, 0.6838, 0.3442], ["O", "4e", 0.4006, 0.1057, 0.7731]]}}, "values": {"formation_energy_eV_per_atom": -2.396, "energy_above_hull_meV_per_atom": 0, "band_gap_eV": 1.65, "gap_is_direct": false, "least_direct_gap_eV": 1.66, "density_g_per_cm3": 2.87, "volume_Å3_per_atom": 16.12, "magnetic_order": "ferromagnetic", "kind_of_order_is_decided_in_this_method": false, "net_moment_μB_per_formula_unit": 5.0, "dimensions_of_bonding": 3, "is_polar": false, "nearest_neighbours_Å": {"V–O": 1.62, "Mn–O": 2.1, "K–O": 2.76}, "neighbours": {"K": "10 O at 2.76 to 3.45 Å and 1 V at 3.43 Å", "Mn": "6 O (2 at 2.10, 2 at 2.11 and 2 at 2.16 Å) [MnO₆ octahedron]", "V1 and V2": "4 O at 1.62 to 1.81 Å [VO₄ tetrahedron, uneven bonds, angles 106 to 113°]", "O1": "1 V at 1.66 Å, 1 Mn at 2.11 Å (V–O–Mn 151°) and 2 K at 2.80 and 3.45 Å", "O2": "1 V at 1.65 Å, 1 Mn at 2.10 Å (V–O–Mn 159°) and 1 K at 2.82 Å", "O3": "1 V at 1.66 Å, 1 Mn at 2.16 Å (V–O–Mn 155°) and 2 K at 2.94 and 2.97 Å", "O4": "2 V at 1.79 and 1.81 Å (144° apart) and 2 K at 2.95 and 2.99 Å", "O5": "2 V at 1.78 and 1.79 Å (164° apart) and 1 K at 2.85 Å", "O6": "1 V at 1.62 Å and 2 K at 2.76 and 3.19 Å"}, "shortest_distances_of_other_pairs_Å": {"V–V": 3.42, "Mn–V": 3.65, "K–Mn": 3.76}, "lowest_mixture_of_other_formulas": [{"formula": "K3V5O14", "space_group": "P31m", "share_of_atoms": 0.579, "formation_energy_eV_per_atom": -2.408, "structure_is_from": "the Materials Project"}, {"formula": "Mn2V2O7", "space_group": "C2/m", "share_of_atoms": 0.289, "formation_energy_eV_per_atom": -2.33}, {"formula": "KVO3", "space_group": "Pbcm", "share_of_atoms": 0.132, "formation_energy_eV_per_atom": -2.426, "structure_is_from": "the Materials Project"}], "energy_above_that_mixture_meV_per_atom": -8}, "measured": ["Measured at 293 K: a = 8.168 Å, b = 9.226 Å, c = 9.687 Å and β = 122.88° (Liao et al., Acta Crystallographica C, 1996; COD 2004492). The relaxed volume is 0.1% smaller. In the measured cell, the relaxed fractional coordinates put every atom within 0.09 Å of its measured place.", "Measured: density 2.85 g/cm³ (ronneburgite, single crystal, calculated from X-ray cell).", "Measured: density 2.84 g/cm³ (ronneburgite, single crystal, directly measured).", "Measured: volume 16.21 Å³/atom (diffraction).", "Measured: volume 16.13 Å³/atom (293 K, diffraction)."], "notes_on_the_results": {"notes": ["DFT reaches this structure both by itself and after a learned potential has taken the relaxation's first steps. No distortion of lower symmetry was looked for, except any that an order of spins or orbitals brings, so the crystal may be unstable against one.", "Through its 6 O, Mn shares corners with 6 V. Through its 4 O, V1 shares corners with 2 Mn and 2 V (V–O–V 144 to 164°). Through its 4 O, V2 shares corners with 1 Mn and 2 V (V–O–V 144 to 164°). That count leaves out K.", "The relaxed crystal is itself among the listed phases, one from the Materials Project, and the Materials Project or the COD lists a sample in its space group.", "The magnetic order is undecided, since the lowest states are too close to rank with confidence.", "The gap depends on the order: in r²SCAN+U and on the same k-points, another state, with opposed spins and no net moment, has a gap that is 0.07 eV wider.", "Occupations of the d shells' natural orbitals, out of 1 for each spin, with U = 1.7 eV on Mn and 1 eV on V: Mn, majority 0.99 × 3, 0.96, 0.95 and minority 0.10, 0.09, 0.03 × 3; V1, majority 0.39, 0.35, 0.32 × 2, 0.31 and minority 0.35, 0.34, 0.31, 0.29, 0.27; V2, majority 0.39, 0.36, 0.32, 0.31, 0.28 and minority 0.38, 0.34, 0.32, 0.30, 0.27.", "The band gap is indirect, from the zone-boundary point k = (0.5, 0, 0) to Γ. Both edges of the gap belong to the majority spin. The least direct gap within one spin lies at Γ. Here k is in the reciprocal axes of the conventional cell."]}, "run_times": {"relaxation_and_ground_state": ["The learned potential PET-OMat, first guess at the structure, which DFT may not use (38 atoms): 14 s on 4 vCPUs (Intel Xeon).", "r²SCAN+U single point, 3 runs (38 atoms, 16 k-points, spin-polarised): from 28 s (light settings) to 43 s on 4 vCPUs (Intel Xeon), summing to 1.9 min.", "r²SCAN+U single point, 4 runs (spin-polarised): from 4 s (38 atoms, 60 k-points) to 5 s (152 atoms, 4 k-points, light settings) on one H100 GPU, summing to 17 s.", "r²SCAN+U single point (152 atoms, 16 k-points, spin-polarised): 5.0 min on 16 vCPUs (AMD EPYC).", "r²SCAN+U relaxation, 2 runs (38 atoms, spin-polarised): 25 s (12 k-points, 5 steps) and 42 s (16 k-points, 9 steps) on 16 vCPUs (Intel Xeon).", "r²SCAN+U single point, 7 runs (spin-polarised, light settings): from 12 s (38 atoms, 16 k-points) to 31 s (76 atoms, 12 k-points) on 16 vCPUs (AMD EPYC), summing to 2.3 min.", "r²SCAN+U single point with band energies, 2 runs (38 atoms, 64 k-points, spin-polarised): 77 s (bands at 21 k-points) and 96 s (bands at 68 k-points) on 16 vCPUs (Intel Xeon).", "Together these used 3.2 vCPU-hours and 17 s of an H100."]}}